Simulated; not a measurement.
{"formula": "Ag2Zn2F7", "space_group": "Fd-3m", "property": "surface energy and work function", "of": {"face": "(1 1 0)", "termination": "half a plane of AgZn, with 2 F at 0.32 Å beneath it as cut"}, "method": {"name": "r²SCAN on a slab", "program": "dft", "known_error": "In our r²SCAN tests on four faces of Fe and Ni, work functions were 0.25 to 1.0 eV too low, and Fe's mean surface energy matched measurement; other magnets' are untested."}, "notes": ["The slab was started in the crystal's magnetic order, and no other was tried at the face.", "The surface stress is rough: in our test on one face of a metal, it went from 0.8 to 1.9 N/m with the mesh and the thickness.", "The moments are sizes, for each element's outermost atoms, however deep those lie. Each is within a sphere whose radius is about 0.4 of its atom's shortest bond, so a change in that bond at the face changes the value by that alone.", "The cut leaves half of one plane on each side, and a face that ends in a whole plane can have very different values.", "The cut breaks 21.0 Ag–F (2.25 to 2.54 Å) and 7.9 Zn–F (2.02 Å) bonds per nm², for the two new faces together.", "The slab is bare and stoichiometric. A learned potential (PET-OMat) chose its cut and starting positions, from which r²SCAN relaxed it, with its middle held. A reconstruction may have been missed, and no other thickness was tried.", "The remaining notes are on the crystal's structure and ground state.", "Without a U, r²SCAN can turn an insulating oxide or halide with moments into a metal.", "r²SCAN can give a metal moments that are too large, or that the real one lacks, and can choose the wrong order."], "caution": "Some of these results are doubtful; see the notes after them.", "structure": {"origin_choice": 2, "cell": {"a": 10.372}, "sites": [["Ag", "16c", 0, 0, 0], ["Zn", "16d", 0.5, 0.5, 0.5], ["F", "8a", 0.125, 0.125, 0.125], ["F", "48f", 0.4193, 0.125, 0.125]], "relaxed_in": "r²SCAN", "starting_structure": "a calculated one from the Alexandria database", "slab": {"atoms": 66, "thickness_A": 11.0, "surface_cell": {"a": 7.33, "b": 10.37, "gamma": 90.0}}}, "values": {"surface_energy_J_per_m2": 0.64, "work_function_eV": 6.68, "tensile_surface_stress_averaged_over_directions_N_per_m": 0.7, "outer_atoms_move_out_from_slab_middle_A": {"Ag": 0.43, "Zn": -0.13}, "moment_within_spheres_of_topmost_atoms_μB": {"Ag": 0.48}, "their_moment_within_spheres_in_the_crystal_μB": {"Ag": 0.33}}, "ground_state": {"method": "r²SCAN", "program": "dft", "energy_above_hull_meV_per_atom": 11, "magnetic_order": "ferromagnetic"}, "notes_on_the_results": {"notes": ["Relaxing forms new Zn–F bonds of 2.00 Å in place of severed ones.", "It moves F atoms by up to 1.6 Å, so the values are of a face that has rearranged, and may no longer end as it was cut.", "Another cut of this face gives 0.52 J/m².", "The remaining notes are on the crystal's structure and ground state.", "The Ag ions lie on a symmetry axis and, by a rough count from the net moment, may have their d level partly filled, and no run started from a Jahn–Teller distortion that alternates from ion to ion. So r²SCAN could have missed a gap that needs such a distortion, or an order of the orbitals or charges.", "The ground state's Fermi level lies about 0.2 eV below a gap of about 2.7 eV, with 2 holes between them for every 22 atoms."]}, "run_times": {"this_property": ["The learned potential PET-OMat, first guess at the structure, which DFT may not use (22 atoms): 8 s on 4 vCPUs (AMD EPYC).", "The learned potential PET-OMat, screening and relaxations of candidate slabs, 4 runs: from 2.6 min (at most 96 atoms, 1 face) to 3.5 min (at most 96 atoms, 4 faces) on 16 vCPUs, summing to 13 min.", "r²SCAN relaxation in a fixed cell, 5 runs (spin-polarised, cell with vacuum): from 45 s (44 atoms, 25 k-points, 5 steps) to 4.3 min (66 atoms, 20 k-points, 6 steps) on 16 vCPUs (AMD EPYC), summing to 13 min.", "r²SCAN single point, 8 runs (spin-polarised): from 48 s (44 atoms, 64 k-points, cell with vacuum) to 4.3 min (66 atoms, 48 k-points, cell with vacuum) on 16 vCPUs, summing to 20 min.", "Together these used 12 vCPU-hours.", "These runs were for 5 cuts of its faces together."]}}